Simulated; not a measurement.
{"formula": "Rb2KScF6", "space_group": "Fm-3m", "property": "orbital make-up of the electronic states", "method": {"name": "r²SCAN, with Löwdin's projections of the states", "program": "our DFT code", "known_error": "In our tests on 61 crystals, our DFT code and VASP agreed within 0.05 eV on a centre and 1 point on a share nine times in ten, but another choice of orbitals often changes a share by 10 to 60% of itself, and typically moves a centre by 0.1 eV, or by 0.3 for an early metal's d and 0.7 for a metal's p."}, "notes": ["Our DFT code projects the states on free atoms' orbitals, made orthogonal by Löwdin's method, and our own script averages over energy, so counts and shares are approximate.", "A shell's centre is the mean energy of the middle 80% of its filled states, over all its element's atoms, and its marks are the means around their 10% and 90% points. Its count includes its share of the bonds, so a formally empty shell has one too.", "What a shell has below the lowest energy that is counted, as in the 2s bands of N, O and F, is left out, so its count can be short.", "Energies are from the valence-band top, and states are counted down to −12 eV, or −17 for Rb 4p and K 3p. A shell may have gaps between its marks, so its centre is a mean and needn't be a level. Weight in a distant band can pull a mark far out, and the centre too.", "The shares of the highest filled and the lowest empty state are means over any states that are degenerate with them. Those within 0.3 eV can differ, since a flatter band nearby can outweigh that state.", "The d shell of Sc is wide enough to take in part of the neighbours' states, so its weight in the filled states can be too high.", "These states are calculated without spin–orbit coupling, which would split Rb 4p.", "The remaining notes are on the crystal's structure and ground state.", "A real form can lie above another if it is made at high pressure or temperature. DFT can also misrank two forms, as r²SCAN puts rutile above anatase, and hcp Co above bcc.", "The gap of a halide in r²SCAN is typically 25 to 35% too narrow, by our tests."], "caution": "Some of these results are doubtful; see the notes after them.", "structure": {"cell": {"a": 9.021}, "sites": [["Rb", "8c", 0.25, 0.25, 0.25], ["K", "4a", 0, 0, 0], ["Sc", "4b", 0.5, 0.5, 0.5], ["F", "24e", 0.2771, 0, 0]], "relaxed_in": "r²SCAN", "starting_structure": "a measured one from the Crystallography Open Database"}, "values": {"filled_shells": {"Rb 4p": {"electrons_per_atom": 6.0, "centre_eV": -7.17, "lower_mark_eV": -7.2, "upper_mark_eV": -7.1}, "K 3p": {"electrons_per_atom": 6.0, "centre_eV": -8.73, "lower_mark_eV": -8.8, "upper_mark_eV": -8.6}, "Sc 3d": {"electrons_per_atom": 1.1, "centre_eV": -1.45, "lower_mark_eV": -1.7, "upper_mark_eV": -1.3}, "F 2p": {"electrons_per_atom": 5.7, "centre_eV": -0.79, "lower_mark_eV": -1.6, "upper_mark_eV": -0.1}}, "shares_within_0.3_eV_of_the_valence_band_top_percent": {"F 2p": 99, "the rest": 1}, "shares_within_0.3_eV_of_the_conduction_band_bottom_percent": {"F 2p": 1, "the rest": 99}, "shares_of_the_highest_filled_state_percent": {"F 2p": 100}, "shares_of_the_lowest_empty_state_percent": {"the rest": 100}}, "ground_state": {"method": "r²SCAN", "program": "our DFT code", "energy_above_hull_meV_per_atom": 10, "magnetic_order": "none"}, "notes_on_the_results": {"notes": ["The highest energy at which Rb 4p holds most of the states is −7.06 eV, and the next band begins 5.25 eV above that. The highest energy at which K 3p holds most of the states is −8.66 eV, and the next band begins 1.35 eV above that.", "The rest of the states lies in shells that aren't named, such as most elements' outer s, or in no orbital, as between the atoms. At the conduction-band bottom it is so large that the named shells are a poor description. Most metals' empty p shells aren't projected on, so their neighbours' counts and shares take in part of that weight.", "The remaining notes are on the crystal's structure and ground state.", "The crystal lies 10 meV per atom above another structure of this formula, a measured one (COD 4030834) in space group P2_1/c."]}, "run_times": {"this_property": ["Our DFT code, r²SCAN single point with density of states (10 atoms, 5×5×5 k-mesh, 11×11×11 k-mesh for the density of states): 6 s on 16 vCPUs (AMD EPYC)."]}}